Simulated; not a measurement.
{"formula": "NiPd4Pt2", "space_group": "Cmmm", "property": "optical response and colour of a metal", "method": {"name": "r²SCAN", "program": "dft", "known_error": "In our tests on 21 metals, its reflectance near 633 nm missed the measured one by 4 percentage points in the median, but by 19 to 28 in copper, TiN and AuAl₂, and in an earlier test by 38 in VN."}, "notes": ["The spectrum is that of independent particles, without local fields or spin–orbit coupling. The free electrons' damping isn't calculated, but taken as 0.1 eV. The transitions between bands are smeared by 0.1 eV, and their lifetimes, which would smooth peaks and dips, are left out.", "A reflectance is a flat surface's at normal incidence, and the colour is that of its mirror reflection in daylight. They and ε are means over polarisations. The film is free-standing and has that mean ε, and the sunlight is AM1.5G. The sphere is far smaller than the wavelength, and a value for a range is a mean over photon energy.", "These are the figures of the magnetic order that is given, and can change much with that order. The plasma energy and colour can be far off if the moments are false.", "The lowest plasmon is taken as the first energy at which ε₁ rises through zero with an ε₂ under 2, or under 5 if that zero is sharp.", "The remaining notes are on the crystal's structure and ground state.", "r²SCAN can give a metal moments that are too large, or that the real one lacks, and can choose the wrong order."], "caution": "The crystal's structure or ground state is in some doubt; see the notes after the results.", "structure": {"cell": {"a": 2.726, "b": 27.605, "c": 2.725}, "sites": [["Ni", "2a", 0, 0, 0], ["Pd", "4i", 0, 0.1354, 0], ["Pd", "4j", 0, 0.4382, 0.5], ["Pt", "4j", 0, 0.2911, 0.5]], "relaxed_in": "r²SCAN", "starting_structure": "a calculated one from the Alexandria database"}, "values": {"unscreened_plasma_energy_of_free_electrons_eV": 6.03, "least_unscreened_plasma_energy_over_polarisations_eV": 4.45, "polarisation_of_plasmon_and_onset": "along c", "lowest_plasmon_eV": null, "interband_onset_eV": null, "reflectance_percent": {"450 nm": 68, "550 nm": 72, "633 nm": 76, "650 nm": 76}, "permittivity_at_633_nm": {"ε1": -20, "ε2": 20}, "interband_ε2": {"0.5 eV": 149, "0.75 eV": 89, "1 eV": 57, "1.25 eV": 38, "1.5 eV": 30, "2 eV": 19, "3 eV": 10, "5 eV": 4.6}, "plasmonic_quality_−ε1/ε2_at_633_nm": 1.0, "colour_CIELAB": {"L*": 88, "a*": 1, "b*": 4, "C*": 4}, "sunlight_absorbed_by_an_opaque_piece_percent": 23, "daylight_through_a_10_nm_film_percent": 21, "width_of_hyperbolic_range_eV": 0.0, "absorption_of_a_small_sphere_in_water_um2_per_um3": {"400 to 700 nm": 13, "700 to 1350 nm": 2.3}, "mean_interband_ε2_from_800_to_2500_nm": 66}, "ground_state": {"method": "r²SCAN", "program": "dft", "energy_above_hull_meV_per_atom": 75, "magnetic_order": "ferromagnetic", "kind_of_order_is_decided_in_this_method": false}, "notes_on_the_results": {"notes": ["The free electrons' plasma energy is 6.03 eV (6.6 along a, 4.5 along b and 6.7 along c). The plasmon is given for light polarised along c, where the crystal conducts best. That polarisation's ε₁ first rises through zero at 8.09 eV, but with an ε₂ of 2.3 that is too damped to count as a plasmon. With such a loss a zero counts only if its width is under a fifth of its energy, and this one's width is more than that energy. That polarisation has no plasmon up to 24 eV.", "For light polarised along c, the ε₂ of the transitions between bands is already over 1 at 0.3 eV, the lowest energy that is looked at, so no onset is given.", "At 633 nm, depending on the polarisation, it reflects 77% along a, 74% along b and 76% along c, a contrast of 3 points.", "The absorption of a small sphere of it in water has no strong, clear peak between 0.5 and 5 eV, but rises to 110 μm² per μm³ by 5 eV. The sphere's plasmon needs ε₁ near −3.5 and a small ε₂.", "From 7.81 eV to 8 eV, the highest that is looked at, ε₁ is negative for one polarisation and positive for another. But to count as hyperbolic it has to be larger in size than ε₂ in both, and no such range is 0.05 eV wide. Within that stretch it comes nearest at 7.89 eV, where ε is 0.10 + 2.4i along a, −0.12 + 2.5i along b and −0.08 + 2.3i along c.", "The remaining notes are on the crystal's structure and ground state.", "The magnetic order is undecided, since the lowest states are too close to rank with confidence."]}, "run_times": {"this_property": ["r²SCAN single point with independent-particle optics (7 atoms, 864 k-points, 135 bands, k·p interpolation between the k-points, spin-polarised): 2.1 min on 16 vCPUs (AMD EPYC)."]}}